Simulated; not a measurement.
{"formula": "Sr2CaTaO6", "space_group": "C2/m", "property": "Bader charges", "method": {"name": "r²SCAN, with Bader's analysis of the density", "program": "our DFT code", "known_error": "In our tests on over 100 crystals, our DFT code's and VASP's mean charges of an element differed by 0.01 e in the median, and by about 0.3 e at most, in perchlorates, where our DFT code's match a calculation with all the electrons."}, "notes": ["A Bader charge is not an oxidation state: in a salt it's usually smaller, and in an alloy it also counts how the atoms share the space.", "Our own script averages the atoms' charges, and gives any maximum of the density on a bond between two like atoms of a non-metal or metalloid to those atoms.", "Electrons between the atoms, as in an electride, count as an atom's unless the density has a maximum there.", "The values leave out spin–orbit coupling.", "The remaining notes are on the crystal's structure and ground state.", "r²SCAN can give a metal moments that are too large, or that the real one lacks, and can choose the wrong order."], "caution": "The crystal's structure or ground state is in some doubt; see the notes after the results.", "values": {"mean_charges_e": {"Sr": 1.63, "Ca": 1.57, "Ta": 3.0, "O": -1.31}, "mean_basin_volumes_Å3": {"Sr": 17.2, "Ca": 11.1, "Ta": 8.8, "O": 15.0}}, "structure": {"cell": {"a": 10.104, "b": 5.893, "c": 5.895, "beta": 124.76}, "sites": [["Sr", "4i", 0.2471, 0, 0.7289], ["Ca", "2a", 0, 0, 0], ["Ta", "2d", 0, 0.5, 0.5], ["O", "4i", 0.272, 0, 0.1742], ["O", "8j", 0.0552, 0.2646, 0.326]], "relaxed_in": "r²SCAN", "starting_structure": "a calculated one from the Alexandria database"}, "ground_state": {"method": "r²SCAN", "program": "our DFT code", "energy_above_hull_meV_per_atom": 102, "magnetic_order": "ferromagnetic"}, "notes_on_the_results": {"notes": ["The remaining notes are on the crystal's structure and ground state.", "The crystal's carriers and moments are those of holes in its anions' p bands. A functional without exact exchange spreads such holes too far, and so can a hybrid on the same symmetric structure. A real crystal would probably trap them, on single anions or in bonds between two, and not be a magnetic metal."]}, "run_times": {"this_property": ["Our DFT code, r²SCAN single point with Bader charges (10 atoms, 576 k-points, spin-polarised): 40 s on 16 vCPUs (Intel Xeon)."]}}